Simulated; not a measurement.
{"formula": "K2MoBr5Cl", "space_group": "C2", "property": "orbital make-up of the electronic states", "method": {"name": "r²SCAN+U+rVV10 (U = 2.7 eV on Mo), with Löwdin's projections of the states", "program": "our DFT code", "known_error": "In our tests on eleven compounds of Cr to Ni, VASP's U, which acts on other orbitals than our DFT code's, gave the d states 1 to 9 points more of the valence edge, in one made the lowest empty state another band's, and moved the d states' centre up by up to 0.4 eV and the anion's p down by up to 0.6 in the five where those were compared, while another choice of orbitals often changes a share by 10 to 60% of itself."}, "notes": ["Our DFT code projects the states on free atoms' orbitals, made orthogonal by Löwdin's method, and our own script averages over energy, so counts and shares are approximate.", "A shell's centre is the mean energy of the middle 80% of its filled states, over all its element's atoms, and its marks are the means around their 10% and 90% points. Its count includes its share of the bonds, so a formally empty shell has one too.", "Energies are from the valence-band top, and states are counted down to −17 eV. A shell may have gaps between its marks, so its centre is a mean and needn't be a level. Weight in a distant band can pull a mark far out, and the centre too.", "The U lowers the filled states of the shell that it acts on and raises the empty ones, so these figures depend on its size.", "The shares of the highest filled and the lowest empty state are means over any states that are degenerate with them. Those within 0.3 eV can differ, since a flatter band nearby can outweigh that state.", "The rest of the states lies in shells that aren't named, such as most elements' outer s, or in no orbital, as between the atoms. Most metals' empty p shells aren't projected on, so their neighbours' counts and shares take in part of that weight.", "These states are calculated without spin–orbit coupling, which would split Br 4p.", "The remaining notes are on the crystal's structure and ground state.", "r²SCAN+U+rVV10 can choose the wrong magnetic order, or give one to a crystal that really has none.", "With a U, an order of the d orbitals can distort a crystal far more than it really does."], "caution": "The crystal's structure or ground state is in some doubt; see the notes after the results.", "values": {"filled_shells": {"K 3p": {"electrons_per_atom": 6.0, "centre_eV": -12.3, "lower_mark_eV": -12.4, "upper_mark_eV": -12.3}, "Mo 4d": {"electrons_per_atom": 4.5, "centre_eV": -3.03, "lower_mark_eV": null, "upper_mark_eV": -0.4}, "Br 4p": {"electrons_per_atom": 5.4, "centre_eV": -1.55, "lower_mark_eV": -3.3, "upper_mark_eV": -0.3}, "Cl 3p": {"electrons_per_atom": 5.4, "centre_eV": -2.35, "lower_mark_eV": -3.9, "upper_mark_eV": -0.8}}, "shares_within_0.3_eV_of_the_valence_band_top_percent": {"Br 4p": 80, "Mo 4d": 15, "Cl 3p": 4, "the rest": 1}, "shares_within_0.3_eV_of_the_conduction_band_bottom_percent": {"Mo 4d": 70, "Br 4p": 20, "Cl 3p": 7, "the rest": 3}, "shares_of_the_highest_filled_state_percent": {"Br 4p": 92, "Cl 3p": 6, "Mo 4d": 2}, "shares_of_the_lowest_empty_state_percent": {"Mo 4d": 75, "Br 4p": 14, "Cl 3p": 7, "the rest": 4}}, "structure": {"cell": {"a": 10.021, "b": 10.08, "c": 7.319, "beta": 132.89}, "sites": [["K", "2a", 0, 0, 0], ["K", "2a", 0, 0.4893, 0], ["Mo", "2b", 0, 0.7472, 0.5], ["Br", "2b", 0, 0.4959, 0.5], ["Br", "4c", 0.2131, 0.7459, 0.9805], ["Br", "4c", 0.2239, 0.2424, 0.4505], ["Cl", "2b", 0, 0.9826, 0.5]], "relaxed_in": "r²SCAN+U+rVV10 (U = 2.7 eV on Mo)", "starting_structure": "a calculated one from the Alexandria database"}, "ground_state": {"method": "r²SCAN+U+rVV10", "program": "our DFT code", "energy_above_hull_meV_per_atom": 19, "magnetic_order": "antiferromagnetic"}, "notes_on_the_results": {"notes": ["Part of Mo 4d lies far down, among the s bands, which pull its lower mark down to −6.5 eV, so that isn't given as a value.", "The highest energy at which K 3p holds most of the states is −12.22 eV, and the next band begins 7.90 eV above that.", "The remaining notes are on the crystal's structure and ground state.", "The crystal's relaxation began in space group I4mm with 9 atoms in the primitive cell, and didn't keep that symmetry.", "The electrons with a U may settle in several states, and this is the lowest that a search found in this cell.", "The gap in r²SCAN+U+rVV10 may be too narrow, but a U on Mo or W can also open a gap in a crystal that is really a metal."]}, "run_times": {"this_property": ["Our DFT code, r²SCAN+U+rVV10 single point with density of states (18 atoms, 48 k-points, 384-point k-mesh for the density of states, spin-polarised): 2.4 min on 16 vCPUs (Intel Xeon)."]}}